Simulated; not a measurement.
{"formula": "CuIn2GeO6", "space_group": "P1", "property": "electric field gradients and quadrupole couplings", "method": {"name": "r²SCAN+U (U = 3 eV on Cu)", "program": "dft", "known_error": "In our tests on 74 crystals, none a known magnet or with a U, 83 quadrupole couplings lay typically 10% from the measured ones, but small ones can be far off, and in four salts with nearly degenerate d orbitals Fe's Mössbauer splittings were mostly 1.6 to 3 times too large."}, "notes": ["The gradients are for atoms at rest. Vzz is the tensor's principal value of largest size. A coupling is the size of eQVzz/h, for the isotope's tabulated quadrupole moment Q (Stone, IAEA, INDC(NDS)-0833, 2021). A site's number counts its element's sites in the structure's order.", "Spin–orbit coupling is left out, which can move the gradients at and beside In. In our tests it moved some heavy elements' by next to nothing, and Bi's in Bi₂Se₃ by over half.", "The gradients are those of the magnetic state, whose order, uneven filling of the orbitals or slight distortion can give a site a gradient or an asymmetry that the structure's symmetry forbids. Where it makes a site's atoms differ, the largest is given. An NQR line leaves out the hyperfine field of that order, which would split it.", "The remaining notes are on the crystal's structure and ground state.", "In our tests on ten oxides and oxychlorides of divalent Cu, the gap in r²SCAN with a U missed measured ones by 0.4 eV on average, and was from 1.0 too narrow to 0.4 too wide.", "r²SCAN+U can choose the wrong magnetic order, or give one to a crystal that really has none."], "caution": "Some of these results are doubtful; see the notes after them.", "structure": {"cell": {"a": 5.149, "b": 5.296, "c": 5.415, "alpha": 62.66, "beta": 89.82, "gamma": 61.66}, "sites": [["Cu", "1a", 0, 0, 0], ["In", "1a", 0.2155, 0.5556, 0.6475], ["In", "1a", 0.7306, 0.5435, 0.1621], ["Ge", "1a", 0.5088, 0.9765, 0.5246], ["O", "1a", 0.1525, 0.0699, 0.3098], ["O", "1a", 0.2992, 0.0693, 0.8022], ["O", "1a", 0.4226, 0.4089, 0.3389], ["O", "1a", 0.6125, 0.527, 0.7816], ["O", "1a", 0.7796, 0.8286, 0.3127], ["O", "1a", 0.8833, 0.8161, 0.8081]], "relaxed_in": "r²SCAN+U (U = 3 eV on Cu)", "starting_structure": "a calculated one from the Alexandria database"}, "values": {"sites": {"Cu": {"Vzz_1e21_V_per_m2": -22.1, "asymmetry": 0.08, "Vzz_axis": "at 86° to its shortest bond (to O)", "isotope": "63Cu", "quadrupole_coupling_size_MHz": 117, "highest_NQR_line_MHz": 58.8}, "In1": {"Vzz_1e21_V_per_m2": 10.7, "asymmetry": 0.13, "isotope": "115In", "quadrupole_coupling_size_MHz": 199, "highest_NQR_line_MHz": 33.2}, "In2": {"Vzz_1e21_V_per_m2": 7.3, "asymmetry": 0.72, "isotope": "115In", "quadrupole_coupling_size_MHz": 136, "highest_NQR_line_MHz": 21.7}, "Ge": {"Vzz_1e21_V_per_m2": -5.38, "asymmetry": 0.23, "isotope": "73Ge", "quadrupole_coupling_size_MHz": 25.5, "highest_NQR_line_MHz": 4.23}, "O1": {"Vzz_1e21_V_per_m2": -7.09, "asymmetry": 0.98, "isotope": "17O", "quadrupole_coupling_size_MHz": 4.39, "highest_NQR_line_MHz": 1.17}, "O2": {"Vzz_1e21_V_per_m2": -6.14, "asymmetry": 0.68, "isotope": "17O", "quadrupole_coupling_size_MHz": 3.8, "highest_NQR_line_MHz": 1.06}, "O3": {"Vzz_1e21_V_per_m2": -7.67, "asymmetry": 0.99, "isotope": "17O", "quadrupole_coupling_size_MHz": 4.75, "highest_NQR_line_MHz": 1.26}, "O4": {"Vzz_1e21_V_per_m2": -6.18, "asymmetry": 0.68, "isotope": "17O", "quadrupole_coupling_size_MHz": 3.83, "highest_NQR_line_MHz": 1.07}, "O5": {"Vzz_1e21_V_per_m2": 5.85, "asymmetry": 0.77, "isotope": "17O", "quadrupole_coupling_size_MHz": 3.62, "highest_NQR_line_MHz": 0.994}, "O6": {"Vzz_1e21_V_per_m2": -4.5, "asymmetry": 0.78, "isotope": "17O", "quadrupole_coupling_size_MHz": 2.79, "highest_NQR_line_MHz": 0.764}}}, "ground_state": {"method": "r²SCAN+U", "program": "dft", "energy_above_hull_meV_per_atom": 66, "magnetic_order": "antiferromagnetic"}, "notes_on_the_results": {"notes": ["By Löwdin's projections, Cu's d orbitals hold 9.27 electrons, and dxy + dx²−y² − (dxz + dyz)/2 − dz² is −0.68, with z along the axis of Vzz. These counts move charge from anions to cations, so they compare only between sites with like neighbours, and to about 0.03 electron. A positive imbalance makes Vzz more positive, but uneven p orbitals, which aren't counted, often outweigh it.", "Where the asymmetry is near 1, Vzz's sign and axis say little.", "The remaining notes are on the crystal's structure and ground state.", "The electrons with a U may settle in several states, and this is the lowest that a search found in this cell."]}, "run_times": {"this_property": ["r²SCAN+U single point with electric field gradients (20 atoms, 196 k-points, spin-polarised): 74 s on 16 vCPUs (AMD EPYC).", "r²SCAN+U single point (20 atoms, 196 k-points, spin-polarised): 98 s on 16 vCPUs (AMD EPYC).", "Together these used 46 vCPU-minutes."]}}